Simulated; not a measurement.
{"formula": "RhPt2Ge3", "space_group": "R-3c", "property": "relaxed structure and formation energy", "method": {"name": "r²SCAN", "program": "our DFT code", "known_error": "On alloys and other crystals with few anions or none in our tests, it missed measured formation enthalpies by 0.05 eV per atom and volumes by 1.5% on average. Its competing phases and elements may have used any of our builds. Put on one zero, their energies agreed within 0.13 meV per atom in nine of ten, but about one magnetic run in fifty ended in another state."}, "notes": ["A learned potential took the relaxation's first steps, and DFT finished it. No distortion of lower symmetry was looked for, except any that an order of spins or orbitals brings, so the crystal may be unstable against one.", "The values with spin–orbit coupling rest on a further run, with no atom moved. All the others leave it out. In our tests on six compounds, our DFT code and VASP differed by 0.01 eV per atom on average in the coupling's effect on the formation energy.", "The hull is built from a list of measured and predicted phases of these elements, in the same method. Most of those were relaxed by a learned potential and then loosely by DFT, which in a few left the potential's cell as it was.", "In our tests the cohesive energies of 22 transition metals missed by 0.4 eV per atom on average, and a compound carries its elements' errors in proportion.", "The states at the Fermi level are averaged over about 0.1 eV.", "The formation energy is relative to fcc Rh, fcc Pt and diamond Ge.", "Our list of phases has no other structure of this formula, so none was compared."], "structure": {"cell": {"a": 6.536, "c": 16.231}, "sites": [["Rh", "6b", 0, 0, 0], ["Pt", "12c", 0, 0, 0.1672], ["Ge", "18e", 0.3399, 0, 0.25]], "relaxed_in": "r²SCAN", "before_relaxation": {"source": "a calculated one from the Alexandria database", "space_group": "R-3c", "cell": {"a": 6.59, "c": 16.394}, "sites": [["Rh", "6b", 0, 0, 0], ["Pt", "12c", 0, 0, 0.1673], ["Ge", "18e", 0.3396, 0, 0.25]]}}, "values": {"formation_energy_eV_per_atom": -0.463, "energy_above_hull_meV_per_atom": 77, "cohesive_energy_eV_per_atom": 5.2, "band_gap_eV": 0.0, "states_at_fermi_level_per_eV_per_atom": 0.4, "unenhanced_sommerfeld_coefficient_mJ_per_K2_per_mol_of_atoms": 0.95, "density_g_per_cm3": 11.8, "volume_Å3_per_atom": 16.68, "magnetic_order": "none", "formation_energy_with_spin_orbit_eV_per_atom": -0.443, "band_gap_with_spin_orbit_eV": 0.0, "states_at_fermi_level_with_spin_orbit_per_eV_per_atom": 0.4, "dimensions_of_bonding": 3, "is_polar": false, "nearest_neighbours_Å": {"Pt–Ge": 2.55, "Rh–Ge": 2.55}, "neighbours": {"Rh": "6 Ge at 2.55 Å and 2 Pt at 2.71 Å", "Pt": "6 Ge (3 at 2.55 and 3 at 2.60 Å), 1 Pt at 2.69 Å and 1 Rh at 2.71 Å", "Ge": "2 Rh at 2.55 Å and 4 Pt (2 at 2.55 and 2 at 2.60 Å)"}, "shortest_distances_of_other_pairs_Å": {"Ge–Ge": 3.46}, "lowest_mixture_of_other_formulas": [{"formula": "RhPt3Ge4", "space_group": "Pm", "share_of_atoms": 0.667, "formation_energy_eV_per_atom": -0.525, "structure_is_from": "OQMD"}, {"formula": "RhPtGe2", "space_group": "P2_1/m", "share_of_atoms": 0.333, "formation_energy_eV_per_atom": -0.569, "structure_is_from": "OQMD"}], "energy_above_that_mixture_meV_per_atom": 77}, "notes_on_the_results": {"notes": ["No lower state came from starting with parallel or opposed spins."]}, "run_times": {"relaxation_and_ground_state": ["The learned potential PET-MAD, first guess at the structure, which DFT may not use (12 atoms): 11 s on 4 vCPUs (Intel Xeon).", "Our DFT code, r²SCAN single point, 7 runs (12 atoms): from 14 s (196 k-points, light settings) to 29 s (196 k-points, spin-polarised, light settings) on 4 vCPUs (Intel Xeon), summing to 2.6 min.", "Our DFT code, r²SCAN single point, 5 runs (spin-polarised, light settings): from 11 s (12 atoms, 196 k-points) to 76 s (24 atoms, 108 k-points) on 16 vCPUs, summing to 3.0 min.", "Our DFT code, r²SCAN relaxation, 2 runs (12 atoms): 11 s (432 k-points, 4 steps) and 12 s (6×6×6 k-mesh, 5 steps) on 16 vCPUs (Intel Xeon).", "Our DFT code, r²SCAN single point with band energies (12 atoms, 6×6×6 k-mesh, bands at 111 k-points): 24 s on 16 vCPUs (Intel Xeon).", "Our DFT code, r²SCAN single point with density of states (12 atoms, 98 k-points, 784-point k-mesh for the density of states): 11 s on 16 vCPUs (Intel Xeon).", "Our DFT code, r²SCAN+SOC single point with density of states (12 atoms, 98 k-points, 784-point k-mesh for the density of states): 16 s on 16 vCPUs (AMD EPYC).", "Together these used 79 vCPU-minutes."]}}